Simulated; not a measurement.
{"formula": "YNi2Sn", "space_group": "Fm-3m", "property": "relaxed structure and formation energy", "method": {"name": "r²SCAN", "program": "dft", "known_error": "On alloys and other crystals with few anions or none in our tests, it missed measured formation enthalpies by 0.05 eV per atom and volumes by 1.5% on average. Its competing phases and elements may have used any of our builds. Put on one zero, their energies agreed within 0.13 meV per atom in nine of ten, but about one magnetic run in fifty ended in another state."}, "notes": ["A learned potential took the relaxation's first steps, and DFT finished it. No distortion of lower symmetry was looked for, except any that an order of spins or orbitals brings, so the crystal may be unstable against one.", "The values with spin–orbit coupling rest on a further run, with no atom moved. All the others leave it out.", "The hull is built from a list of measured and predicted phases of these elements, in the same method. Most of those were relaxed by a learned potential and then loosely by DFT, which in a few left the potential's cell as it was.", "In our tests the cohesive energies of 22 transition metals missed by 0.4 eV per atom on average, and a compound carries its elements' errors in proportion.", "The states at the Fermi level are averaged over about 0.1 eV.", "The formation energy is relative to hcp Y (ferromagnetic in r²SCAN, unlike the real metal; the moments lower that metal by about 40 meV per Y atom), ferromagnetic fcc Ni and grey Sn.", "r²SCAN puts grey tin, the reference for Sn, about 0.1 eV per atom too far below white tin, the metal (against the real difference in Mehl et al., arXiv:2010.07168). So a metal's formation energy can be about 0.1 eV too high for each Sn atom, as our fit to measured intermetallics also finds, with a wide scatter. That changes its energy above the hull only where elemental Sn is a competing phase."], "values": {"formation_energy_eV_per_atom": -0.434, "energy_above_hull_meV_per_atom": 109, "cohesive_energy_eV_per_atom": 4.61, "band_gap_eV": 0.0, "states_at_fermi_level_per_eV_per_atom": 0.7, "unenhanced_sommerfeld_coefficient_mJ_per_K2_per_mol_of_atoms": 1.65, "density_g_per_cm3": 8.08, "volume_Å3_per_atom": 16.7, "magnetic_order": "none", "formation_energy_with_spin_orbit_eV_per_atom": -0.433, "band_gap_with_spin_orbit_eV": 0.0, "states_at_fermi_level_with_spin_orbit_per_eV_per_atom": 0.71, "dimensions_of_bonding": 3, "is_polar": false, "nearest_neighbours_Å": {"Ni–Sn": 2.79, "Y–Ni": 2.79}, "neighbours": {"Y": "8 Ni at 2.79 Å and 6 Sn at 3.22 Å", "Ni": "4 Y at 2.79 Å, 4 Sn at 2.79 Å and 6 Ni at 3.22 Å", "Sn": "8 Ni at 2.79 Å and 6 Y at 3.22 Å"}, "lowest_mixture_of_other_formulas": [{"formula": "YNiSn", "space_group": "Pnma", "share_of_atoms": 0.562, "formation_energy_eV_per_atom": -0.708, "structure_is_from": "the Materials Project"}, {"formula": "YNi5Sn", "space_group": "P6_3/mmc", "share_of_atoms": 0.438, "formation_energy_eV_per_atom": -0.329, "structure_is_by_analogy": true}], "energy_above_that_mixture_meV_per_atom": 109}, "structure": {"cell": {"a": 6.441}, "sites": [["Y", "4a", 0, 0, 0], ["Ni", "8c", 0.25, 0.25, 0.25], ["Sn", "4b", 0.5, 0.5, 0.5]], "relaxed_in": "r²SCAN", "before_relaxation": {"source": "a guess, made by putting other elements into a known structure and scaling its cell", "space_group": "Fm-3m", "cell": {"a": 6.437}, "sites": [["Y", "4a", 0, 0, 0], ["Ni", "8c", 0.25, 0.25, 0.25], ["Sn", "4b", 0.5, 0.5, 0.5]]}}, "notes_on_the_results": {"notes": ["Another structure of this formula, one built by analogy with a form of YPt₂Sn, in space group P6_3/mmc, lies 79 meV per atom below the crystal. That structure has a formation energy of −0.512 eV per atom and 17.6 Å³ per atom, and is listed with 8 atoms in its primitive cell. On its own mesh of k-points, that structure's gap is zero in r²SCAN.", "The relaxed crystal is itself among the listed phases, one built by analogy.", "No lower state came from starting with parallel or opposed spins."]}, "run_times": {"relaxation_and_ground_state": ["The learned potential PET-OMat, first guess at the structure, which DFT may not use (4 atoms): 9 s on 4 vCPUs (AMD EPYC).", "r²SCAN single point, 10 runs: from 5 s (4 atoms, 5×5×5 k-mesh, spin-polarised) to 20 s (8 atoms, 256 k-points, spin-polarised, light settings) on 4 vCPUs, summing to 1.7 min.", "r²SCAN relaxation, 2 runs (4 atoms, 4 steps): 8 s (8×8×8 k-mesh) and 17 s (15×15×15 k-mesh) on 4 vCPUs (Intel Xeon).", "r²SCAN single point with band energies (4 atoms, 9×9×9 k-mesh, bands at 132 k-points): 6 s on 4 vCPUs (Intel Xeon).", "r²SCAN single point with density of states (4 atoms, 13×13×13 k-mesh): 8 s on 4 vCPUs (Intel Xeon).", "r²SCAN+SOC single point with density of states (4 atoms, 13×13×13 k-mesh): 7 s on 16 vCPUs (Intel Xeon).", "Together these used 12 vCPU-minutes."]}}